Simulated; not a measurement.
{"formula": "FeSn", "space_group": "P6/mmm", "property": "vacancy", "of": {"defect": "Sn vacancy", "site": ["Sn", "2d", "1/3", "2/3", 0.5], "ends_as": "Fe on Sn's site beside a vacancy of Fe", "charge": 0}, "method": {"name": "r²SCAN supercell, relaxed in a fixed cell", "program": "dft", "known_error": "In 25 pure metals the vacancy's energy was 0.3 eV from the measured one on average and up to 1.1 eV off; no alloy or metallic compound was checked, and of magnetic compounds only two oxides, whose O vacancies were 0.3 and 0.9 eV too high."}, "notes": ["It is in a ferromagnetic supercell of 48 atoms that repeats every 10.5 Å.", "An element's sites are numbered in the order in which the structure lists them.", "The values leave out spin–orbit coupling.", "The remaining notes are on the crystal's structure and ground state.", "r²SCAN puts the magnetic metals Cr, Fe and Co too low in energy beside many of their compounds, so one that has been made can seem unstable, most of all where that element is among its competing phases. r²SCAN puts grey tin, the reference for Sn, about 0.1 eV per atom too far below white tin, the metal (against the real difference in Mehl et al., arXiv:2010.07168). So a metal's formation energy can be about 0.1 eV too high for each Sn atom, as our fit to measured intermetallics also finds, with a wide scatter. That changes its energy above the hull only where elemental Sn is a competing phase.", "r²SCAN can give a metal moments that are too large, or that the real one lacks, and can choose the wrong order."], "caution": "Some of these results are doubtful; see the notes after them.", "structure": {"cell": {"a": 5.31, "c": 4.515}, "sites": [["Fe", "3f", 0.5, 0, 0], ["Sn", "1a", 0, 0, 0], ["Sn", "2d", "1/3", "2/3", 0.5]], "relaxed_in": "r²SCAN", "starting_structure": "a measured one from the Crystallography Open Database"}, "values": {"formation_energy_with_its_atom_put_in_its_element_eV": 1.53, "the_same_with_no_atom_moved_eV": 2.18, "element_as": "grey Sn (space group Fd-3m)", "change_of_net_moment_muB": 0.9}, "ground_state": {"method": "r²SCAN", "program": "dft", "energy_above_hull_meV_per_atom": 69, "magnetic_order": "ferromagnetic"}, "notes_on_the_results": {"notes": ["Of the sites that DFT relaxed, the cheapest is Sn2.", "Relaxing moves the nearest atoms: 6 Fe by 0.03 to 2.60 Å inwards; 3 Sn by 0.15 to 0.31 Å inwards. One Fe atom moves into the empty site and leaves its own, so the defect is an antisite beside a vacancy of Fe. The distances that shorten by 0.4 Å or more, to under 3.6 Å, are 2 Fe–Fe from 5.24 to 2.65 Å, 1 Fe–Fe from 4.51 to 2.74 Å and 2 Fe–Sn from 4.64 to 2.85 Å.", "A learned potential (PET-OMat) gave DFT its first guesses. It also pushed the atoms around this vacancy to look for other minima, and the lowest that it reached in that way led DFT to the form that counts. Such a search can miss a still lower one. Also relaxed: Sn2 from its first guess, 0.30 eV higher (its largest move is Sn's 0.34 Å); Sn1, 0.74 eV higher (its largest move is Fe's 0.04 Å). That comparison is only on the relaxation's coarser k-points.", "The crystal lies above a mixture that has elemental Sn, so Sn's chemical potential in it may be above the element's, which would raise the energy by as much."]}, "run_times": {"this_property": ["The learned potential PET-OMat, relaxations of a supercell with a vacancy (47 atoms, 2 defect positions): 29 s on 16 vCPUs (AMD EPYC).", "r²SCAN relaxation in a fixed cell, 5 runs (3×3×3 k-mesh, spin-polarised): from 70 s (47 atoms, 4 steps) to 3.8 min (47 atoms, 8 steps) on 16 vCPUs (AMD EPYC), summing to 14 min.", "r²SCAN single point, 2 runs (6 atoms, spin-polarised): 11 s (216 k-points) and 33 s (1,536 k-points) on 4 vCPUs (AMD EPYC).", "r²SCAN single point, 2 runs (47 atoms, 3×3×3 k-mesh, spin-polarised): 42 s to 2.3 min each on 16 vCPUs (AMD EPYC).", "r²SCAN single point (47 atoms, 192 k-points, spin-polarised): 7.8 min on 32 vCPUs (AMD EPYC).", "Together these used 8.9 vCPU-hours.", "Its runs, timed or not, include those on the perfect crystal, but not any shared ones behind its element's energy."]}}